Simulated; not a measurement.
{"formula": "RhF4", "space_group": "Fdd2", "property": "spontaneous polarisation and its reversal", "method": {"name": "r²SCAN, with a search for a non-polar structure from which the Berry phase could be followed, at 0 K", "program": "The DFT code, with our own scripts for that search", "known_error": "The error of these figures isn't known, since our tests against measurement counted no such run."}, "notes": ["The search went on to far references, which take a large shear, or a shift of over 1.2 Å for some atom or 0.56 Å as a root mean square.", "Of three far references that were found, DFT was given only the two that a learned potential, PET-OMat, chose after relaxing each itself. No value here is the potential's.", "The remaining notes are on the crystal's structure and ground state.", "r²SCAN can choose the wrong magnetic order, or give one to a crystal that really has none."], "caution": "Some of these results are doubtful; see the notes after them.", "structure": {"cell": {"a": 9.084, "b": 9.532, "c": 5.805}, "sites": [["Rh", "8a", 0, 0, 0], ["F", "16b", 0.1205, 0.0836, 0.2537], ["F", "16b", 0.1204, 0.0841, 0.789]], "relaxed_in": "r²SCAN", "starting_structure": "a calculated one from the Open Quantum Materials Database"}, "values": {"spontaneous_polarisation_μC_per_cm2": null, "switching_barrier_upper_bound_meV_per_atom": null, "polar_well_depth_upper_bound_meV_per_atom": null, "ideal_switching_field_upper_bound_MV_per_cm": null}, "ground_state": {"method": "r²SCAN", "program": "dft", "energy_above_hull_meV_per_atom": 0, "magnetic_order": "ferromagnetic"}, "notes_on_the_results": {"notes": ["No polarisation or barrier is given. The reference is a non-polar structure halfway to the reversed crystal, but it came out with no gap, or one under 0.15 eV, which in a magnet may be a failing of the calculation. Each atom is taken straight to a nearby place of its kind in the reversed copy, so routes on which a group turns far, and most on which layers slide, aren't tried.", "Relaxed with its symmetry held, the reference has space group I-42d, and came out 828 meV per atom above the crystal.", "With its own axes and origin, it has a = 6.948 Å and c = 4.671 Å, with Rh at 4a (0, 0, 0), F at 8d (0.0969, 0.25, 0.125) and F at 8d (0.4686, 0.25, 0.125).", "The reference lies so high that it says little of how firmly the crystal is polar, and no depth is given for the polar well.", "A far one, in space group Immm, lies 76.8 meV per atom above the crystal. It gives no polarisation, since it came out with no gap, or one under 0.15 eV, which in a magnet may be a failing of the calculation.", "The remaining notes are on the crystal's structure and ground state.", "Without a U, the gap in r²SCAN of a compound with moments on an open d shell can be several times too narrow.", "The ground state leaves out spin–orbit coupling, which is strong on Rh, and can change or remove the moments, and with them the order and any gap."]}, "run_times": {"this_property": ["r²SCAN relaxation, 19 runs (10 atoms, spin-polarised): from 6 s (5×5×5 k-mesh, 2 steps) to 40 s (150 k-points, 24 steps) on 16 vCPUs, summing to 5.9 min.", "r²SCAN relaxation, unconverged (10 atoms, 189 k-points, spin-polarised, 30 steps): 55 s on 16 vCPUs (AMD EPYC).", "r²SCAN single point (10 atoms, 800 k-points, spin-polarised): 23 s on 16 vCPUs (AMD EPYC).", "The learned potential PET-OMat, screening of polarisation-switching paths (10 atoms, 3 paths): 23 s on 4 vCPUs (AMD EPYC).", "r²SCAN single point with band energies, 2 runs (10 atoms, 9×9×9 k-mesh, spin-polarised): 15 s (bands at 38 k-points) and 22 s (bands at 283 k-points) on 16 vCPUs (AMD EPYC).", "Together these used 2.1 vCPU-hours."]}}